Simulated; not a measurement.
{"formula": "CrGeSbO6", "space_group": "P4_2nm", "property": "effective masses", "method": {"name": "r²SCAN+U without spin–orbit coupling or phonons, as the bare bands' conductivity masses, averaged over each edge's carriers at 300 K", "program": "The DFT code and BoltzTraP2 26.3.1"}, "notes": ["A carrier's mass is the harmonic mean over directions.", "The distance to the next band is the least at one k-point, among the states within 0.1 eV of the edge.", "The masses are averaged over magnetic domains.", "The moments are held in their order, which a real crystal may have lost at 300 K. Another order, even of nearly the same energy, can halve or double a heavy mass.", "These masses can depend strongly on the U, and with the same U two codes differed by a quarter in one of our tests. Real carriers in such a crystal may hop as small polarons, which are left out.", "The remaining notes are on the crystal's structure and ground state.", "In our tests on oxides, the gap in r²SCAN with a U missed measured ones by 0.5 eV on average, and was about as often too wide as too narrow.", "r²SCAN+U can choose the wrong magnetic order, or give one to a crystal that really has none."], "caution": "Some of these results are doubtful; see the notes after them.", "structure": {"cell": {"a": 4.536, "c": 8.993}, "sites": [["Cr", "2a", 0, 0, 0], ["Ge", "2a", 0, 0, 0.3327], ["Sb", "2a", 0, 0, 0.6668], ["O", "4c", 0.19, 0.19, 0.1725], ["O", "4c", 0.1914, 0.1914, 0.494], ["O", "4c", 0.2018, 0.2018, 0.8328]], "relaxed_in": "r²SCAN+U (U = 1 eV on Cr)", "starting_structure": "a calculated one from the Materials Project"}, "values": {"electron_mass_mₑ": 0.38, "electron_masses_by_direction_mₑ": {"in the ab plane": 0.38, "along c": 0.37}, "electron_density_of_states_mass_mₑ": 0.37, "effective_density_of_conduction_states_at_300_K_per_cm3": 5.7e+18, "distance_to_the_next_conduction_band_of_its_spin_eV": 0.86, "hole_mass_mₑ": 14, "hole_masses_by_direction_mₑ": {"in the ab plane": 11, "along c": 26}, "hole_density_of_states_mass_mₑ": 16, "effective_density_of_valence_states_at_300_K_per_cm3": 1.6e+21, "distance_to_the_next_valence_band_of_its_spin_eV": 0.0}, "ground_state": {"method": "r²SCAN+U", "program": "dft", "energy_above_hull_meV_per_atom": 0, "magnetic_order": "antiferromagnetic"}, "notes_on_the_results": {"notes": ["The magnetic cell is twice as large as the crystal's primitive cell. That folds the bands, so the next band can be the same one, brought from another wavevector."], "on_the_method": {"known_error": "We have no test on magnets or on bands as narrow as its holes', whose masses depend strongly on the functional and the U, and whose real carriers often hop as small polarons."}}, "run_times": {"this_property": ["r²SCAN+U single point with band energies, 6 runs (36 atoms, 96 k-points, spin-polarised): from 78 s (bands at 42 k-points) to 5.1 min (bands at 320 k-points) on 16 vCPUs (AMD EPYC), summing to 20 min.", "BoltzTraP2, band interpolation and Boltzmann transport (36 atoms, 10 bands, 478 irreducible k-points): 18 s on 4 vCPUs (AMD EPYC).", "Together these used 5.4 vCPU-hours."]}}